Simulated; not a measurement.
{"formula": "Rb2TaTe3", "space_group": "P-1", "property": "refractive index and optical absorption", "method": {"name": "r²SCAN+rVV10 by independent particles, moved to HSE06's gap, without excitons, local fields, phonons or spin–orbit coupling", "program": "dft", "known_error": "In our tests on 54 crystals with direct gaps over 1.2 eV, it missed the refractive index measured below the gap by 3% on average, while Abbe numbers were about a quarter too high, and absorption near the edge was often only half the measured."}, "notes": ["If p, d or f levels of Te form a band edge, spin–orbit coupling mixes them, which can brighten a weak or forbidden transition, though not one that parity forbids.", "The onsets share the error of HSE06's gap. In our tests on 150 semiconductors to which it gave 1 to 4 eV, HSE06 missed the measured gap by 0.3 eV on average, and was up to about 1 eV too narrow in ionic ones.", "Coordinates of k are in the reciprocal axes of the conventional cell.", "The remaining notes are on the crystal's structure and ground state.", "The gap in r²SCAN+rVV10 is typically 20 to 30% too narrow, by our tests."], "caution": "Some of these results are doubtful; see the notes after them.", "values": {"refractive_index_at_long_wavelengths": 2.33, "electronic_permittivity": 5.45, "refractive_index_at_589_nm": 2.54, "refractive_index_at_589_nm_by_polarisation": {"at 27° from a": 2.38, "at 33° from b": 2.49, "at 49° from c": 2.73}, "birefringence_at_long_wavelengths": 0.185, "birefringence_at_589_nm": 0.351, "abbe_number": null, "onset_of_direct_absorption_at_1_per_μm_eV": 1.84, "onset_above_band_gap_eV": 0.05, "onset_of_direct_absorption_at_10_per_μm_eV": 2.59, "direct_absorption_at_589_nm_per_μm": 2.8, "efficiency_of_an_ideal_solar_cell_0.5_μm_thick_by_direct_absorption_percent": 24.0}, "structure": {"cell": {"a": 7.656, "b": 8.093, "c": 9.313, "alpha": 73.95, "beta": 69.61, "gamma": 68.84}, "sites": [["Rb", "2i", 0.0898, 0.19, 0.1349], ["Rb", "2i", 0.375, 0.5383, 0.3046], ["Ta", "2i", 0.3799, 0.0485, 0.6591], ["Te", "2i", 0.1425, 0.3663, 0.7126], ["Te", "2i", 0.2644, 0.9136, 0.4873], ["Te", "2i", 0.3913, 0.8195, 0.918]], "relaxed_in": "r²SCAN+rVV10", "starting_structure": "a calculated one from the Open Quantum Materials Database"}, "ground_state": {"method": "r²SCAN+rVV10", "program": "dft", "energy_above_hull_meV_per_atom": 44, "magnetic_order": "none"}, "notes_on_the_results": {"notes": ["Every transition is moved up by 0.53 eV, which makes the least direct gap 1.84 eV, as in HSE06. The band gap in HSE06 is 1.79 eV, and without phonons nothing is absorbed between the two.", "The transition across r²SCAN+rVV10's least direct gap, at the zone-boundary point k = (0.5, 0.5, 0.5), is weak: its Kane energy 2|p|²/m is 0.17 eV, as a mean over polarisations. The first transition at that point whose mean Kane energy is 1 eV or more lies 1.15 eV higher.", "The polarisations' onsets lie close together: their spread, from where one reaches 1 per μm to where all do, is 0.03 eV.", "Up to 9 eV, the mean ε₂, smoothed by 0.1 eV, has 5 peaks, of which the lowest in energy and the most prominent are 1.0 at 2.0 eV, 4.9 at 3.1 eV, 7.6 at 4.0 eV and 5.8 at 7.3 eV.", "Light of 589 nm lies above the direct gap, so the index there is the real part of a complex one, which we haven't tested and which can change fast with the wavelength. The mean index rises by 0.2619 from 656 to 486 nm, for an Abbe number of 5.9, which doesn't count, since the crystal absorbs at or near those wavelengths.", "Sunlight (AM1.5G) offers 20.0 mA/cm² above the band gap of 1.79 eV, of which a film 500 nm thick on a mirror, with no reflection at its front, absorbs 17.6 by direct transitions. With only the radiative loss of a perfect absorber with that gap, a film's efficiency would be 24.0%."]}, "run_times": {"this_property": ["HSE06 single point with band energies (12 atoms, 36 k-points, bands at 8 k-points): 18 s on 32 vCPUs (AMD EPYC).", "r²SCAN+rVV10 single point with independent-particle optics (12 atoms, 48 k-points, 172 bands, k·p interpolation between the k-points): 21 s on 16 vCPUs (AMD EPYC).", "r²SCAN+rVV10 single point with independent-particle optics (12 atoms, 48 k-points, 1 k-point for the optics, 32 empty bands): 15 s on 16 vCPUs (AMD EPYC).", "Together these used 19 vCPU-minutes."]}}